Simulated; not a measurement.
{"formula": "NaCeClF4", "space_group": "C2/m", "property": "effective masses", "method": {"name": "r²SCAN without spin–orbit coupling or phonons, as the bare bands' conductivity masses, averaged over each edge's carriers at 300 K", "program": "The DFT code and BoltzTraP2 26.3.1"}, "notes": ["A carrier's mass is the harmonic mean over directions.", "The distance to the next band is the least at one k-point, among the states within 0.1 eV of the edge.", "Values are capped at 50 mₑ. A heavier mass is only rough, and the interpolation's noise can make it far too light.", "Coordinates of k are in the reciprocal axes of the conventional cell.", "The remaining notes are on the crystal's structure and ground state.", "The gap of a halide in r²SCAN is typically 25 to 35% too narrow, by our tests."], "caution": "Some of these results are doubtful; see the notes after them.", "structure": {"cell": {"a": 11.063, "b": 7.073, "c": 6.603, "beta": 100.98}, "sites": [["Na", "4i", 0.1097, 0, 0.3499], ["Ce", "4i", 0.2809, 0, 0.889], ["Cl", "4i", 0.4616, 0, 0.2249], ["F", "4i", 0.0915, 0, 0.73], ["F", "4i", 0.2843, 0, 0.5716], ["F", "8j", 0.1833, 0.1873, 0.1218]], "relaxed_in": "r²SCAN", "starting_structure": "a calculated one from the Alexandria database"}, "values": {"electron_mass_mₑ": "over 50", "electron_masses_by_direction_mₑ": {"along a": "over 50", "along b": "over 50", "normal to the ab plane": "over 50"}, "electron_density_of_states_mass_mₑ": "over 50", "conduction_bottom_at": "zone-boundary point k = (1, 0, −0.5)", "distance_to_the_next_conduction_band_eV": 0.03, "hole_mass_mₑ": 2.3, "hole_masses_by_direction_mₑ": {"along c": 0.78, "normal to the bc plane": "over 50", "along b": "over 50"}, "hole_density_of_states_mass_mₑ": 10, "effective_density_of_valence_states_at_300_K_per_cm3": 8.1e+20, "valence_top_at": "Γ", "distance_to_the_next_valence_band_eV": 0.46}, "ground_state": {"method": "r²SCAN", "program": "dft", "energy_above_hull_meV_per_atom": 62, "magnetic_order": "none"}, "notes_on_the_results": {"notes": ["The conduction band comes within 0.02 eV of its bottom at Γ too.", "Electrons, whose edge lies at the zone-boundary point k = (1, 0, −0.5): 680 mₑ along a, 1100 along b and 9500 normal to the ab plane, with a harmonic mean of 1200. Their band comes within 0.02 eV of that edge at Γ, where the gap counts as direct. Their density-of-states mass, with all bands and valleys, is 58 mₑ. At the edge's own wavevector, the next band lies 0.03 eV higher. Among the states within 0.1 eV of the edge, that vertical distance is no smaller.", "Holes, whose edge lies at Γ: 0.78 mₑ along c, 380 normal to the bc plane and 670 along b, with a harmonic mean of 2.33. Their density-of-states mass, with all bands and valleys, is 10.2 mₑ. At the edge's own wavevector, the next band lies 0.59 eV lower. Among the states within 0.1 eV of the edge, that vertical distance falls to about 0.46 eV.", "The gap of these bands, 1.15 eV, is well under HSE06's with spin–orbit coupling, 2.21, so their edges may be other states than the real ones, or have other shapes.", "The conduction band may be cerium's 4f, which r²SCAN misplaces."], "on_the_method": {"known_error": "We have no test on bands as narrow as its electrons', whose masses depend strongly on the functional, and whose real carriers often hop as small polarons."}}, "run_times": {"this_property": ["r²SCAN single point with band energies, 5 runs (14 atoms, 48 k-points): from 5 s (bands at 65 k-points) to 22 s (bands at 252 k-points) on 16 vCPUs, summing to 86 s.", "r²SCAN single point with band energies (14 atoms, 48 k-points, bands at 1 k-point): 14 s on 4 vCPUs (Intel Xeon).", "BoltzTraP2, band interpolation and Boltzmann transport (14 atoms, 15 bands, 542 irreducible k-points): 15 s on 4 vCPUs (AMD EPYC).", "Together these used 25 vCPU-minutes."]}}